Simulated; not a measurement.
{"step": "CF2O* → CFO* + F*", "face": "Pt(111)", "about": "Part of a network of reactions for the thermal atomic layer deposition of Pt on itself. The slab was cut from the crystal at rev-vdW-DF2's lattice (a = 3.954 Å), and is 6.8 Å thick, with its lowest 50% of atoms held. In rev-vdW-DF2's tests of this slab with Cl, CO and an adatom, a finer k-mesh than the energies' moved an energy of adsorption by up to 0.02 eV (1.5%), a wider cell (where the site was the same) by 0.03 eV (1.7%), and more held layers by 0.04 eV (2.7%), where the percentages are of those energies' mean size.", "method": "Plane-wave PAW DFT in our DFT code. rev-vdW-DF2 made the structures and vibrations, from starts that learned potentials proposed, and r²SCAN+rVV10, optB88-vdW and RPBE are single points on those structures. optB88-vdW is close kin to rev-vdW-DF2, so their agreement shows little, and RPBE has no dispersion, so it binds large fragments too weakly. A star marks what is adsorbed. Each fragment is alone in its cell on a clean face, where a film that grows is crowded and rough. Energies are electronic, with no zero-point energy unless they say so. The slab is Pt76, with its lowest 38 atoms held, in a cell of 1.29 nm² by 22.5 Å, with a dipole correction. Its k-mesh is 2×2 shifted for structures and 3×3 shifted for energies, which are extrapolated from a Gaussian smearing of 0.2 eV. Each energy had a search for lower electronic states. rev-vdW-DF2's also tested for a magnet, and the other methods have spin only where it found one. Wavenumbers are with the slab held still, so by the reduced mass the stretch of a bond to one of its atoms is too low, by up to about half where that atom is much the lighter. Reactants and products are each at their lowest found, and apart, from runs that aren't among those timed here. Free molecules and solids were relaxed in rev-vdW-DF2 too, in cells and meshes of their own, and each method has one cutoff for them and the slab. Atoms count as bonded within 1.22 times the sum of their covalent radii plus 0.1 Å, and hollows of different stacking aren't told apart.", "search": "The learned potential PET-MAD began 18 scans and 40 guesses with the bonds half made, and refined the lowest, which it also tried at 24 other places. Another learned potential climbed from 32 copies of the lowest tops. DFT tried 1 of the lowest paths, and a lower one may exist. Moves between sites and conformers are taken to be faster than the step. One calculator jumped between all these structures, which is the likely cause of any warning on its trajectory's energy.", "known_errors": ["Against 15 barriers of small molecules on Ru, Rh, Ir and NiAl, derived from measurements (three are those of functionals that match molecular beams, one of them RPBE), the mean absolute error was 0.41 eV (46% of the mean size) in rev-vdW-DF2, 0.50 (55%) in r²SCAN+rVV10, 0.35 (39%) in optB88-vdW and 0.16 (18%) in RPBE. On average rev-vdW-DF2 put the 7 from the gas 0.56 eV (77%) too low, the 5 splittings on the surface 0.29 eV (31%) too low and the 3 recombinations 0.28 eV (22%) too high. In rev-vdW-DF2, 29 differences between them of over 0.2 eV (0.87 on average) were 58% off, and 86% had the right sign. So rev-vdW-DF2 missed our pass mark (0.2 eV and 25%, with differences under 50% off and 85% right in sign). RPBE met it. Trends between faces are barely tested. No measured case had a halogen, a precursor or a large ligand, or was on Mo or a silicide.", "A random 162 steps were searched again on PET-MAD alone, about three times as hard and from another seed. In rev-vdW-DF2 its top was over 0.1 eV lower (about 14% of a typical barrier) in 24, and that much higher in 11. Only 10 of the lower ones were converged saddles that lead to the products, and those were at most 0.5 eV lower.", "As a test of the program alone, VASP made r²SCAN+rVV10 single points on the same structures for 1099 steps of smaller fragments without spin. Its barriers differed from our DFT code's by a mean 0.004 eV (0.6% of their mean size), and by at most 0.03."], "outcome": "The top is a saddle that was converged on DFT's forces, with a negative curvature along its mode. DFT relaxations from its two sides gave the structures before and after it. Those could stop at 0.05 eV/Å, so either may be a shelf and no true minimum.", "top_above_the_reactants_eV": {"rev-vdW-DF2": 0.32, "r²SCAN+rVV10": 0.11, "optB88-vdW": 0.36, "RPBE": 0.92, "range": "0.81 eV, 189% of their mean size (0.25 eV without RPBE)"}, "top_above_the_free_molecule_eV": {"rev-vdW-DF2": 0.12, "r²SCAN+rVV10": -0.2, "optB88-vdW": 0.09, "RPBE": 1.04, "range": "1.24 eV, 342% of their mean size (0.32 eV without RPBE)", "signs": "differ"}, "reaction_energy_eV": {"rev-vdW-DF2": -0.01, "r²SCAN+rVV10": -0.17, "optB88-vdW": -0.02, "RPBE": 0.29, "range": "0.46 eV, 376% of their mean size (0.16 eV without RPBE)", "signs": "differ, but only by RPBE's"}, "rates": {"about": "By transition-state theory, at kT/h over the highest in free energy of the top and the two sides, with no tunnelling, diffusion or count of equivalent paths. Where two fragments meet, a constant is per site, and is to be multiplied by both coverages. The adsorbate's atoms vibrate harmonically on a rigid slab, with imaginary modes and those under 50 cm⁻¹ raised to that, which understates the entropy of what is loosely bound.", "°C": [200, 300, 400], "forward": {"rev-vdW-DF2_zero_point_change_to_the_top_eV": -0.05, "rev-vdW-DF2_prefactor_over_the_top_at_300_°C_per_s": "1.3e+10", "log10_rate_constant_per_s": {"rev-vdW-DF2": [7.2, 7.7, 8.1], "r²SCAN+rVV10": [9.5, 9.6, 9.7], "optB88-vdW": [6.8, 7.3, 7.7], "RPBE": [0.8, 2.4, 3.6], "range": [8.7, 7.2, 6.1], "range_without_RPBE": [2.7, 2.3, 2.0]}}, "backward": {"rev-vdW-DF2_zero_point_change_to_the_top_eV": 0.01, "rev-vdW-DF2_prefactor_over_the_top_at_300_°C_per_s": "7.1e+10", "log10_rate_constant_per_s": {"rev-vdW-DF2": [7.3, 7.9, 8.3], "r²SCAN+rVV10": [7.8, 8.3, 8.7], "optB88-vdW": [6.7, 7.4, 7.9], "RPBE": [4.1, 5.2, 6.0], "range": [3.7, 3.1, 2.7], "range_without_RPBE": [1.1, 0.9, 0.8]}}, "from_the_gas": {"about": "Of an ideal gas that is trapped at every collision, and then either leaves or takes this step, on 15 sites a nm².", "collisions_per_site_and_s_at_10_Pa": [9900.0, 9000.0, 8300.0], "log10_chance_per_collision": {"rev-vdW-DF2": [-6.0, -5.7, -5.5], "r²SCAN+rVV10": [-2.6, -2.9, -3.0], "optB88-vdW": [-5.7, -5.5, -5.2], "RPBE": [-15.8, -13.8, -12.3], "range": [13.2, 10.9, 9.3], "range_without_RPBE": [3.4, 2.8, 2.5]}}}, "in_rev-vdW-DF2": {"apart": {"CF2O*": "no bond to the slab", "F*": "F to 1 Pt", "CFO*": "C to 1 Pt"}, "along_the_path": {"before": {"eV_against_the_top_on_the_structures_mesh": -0.24, "parting_C2–F4_Å": 1.38, "bonded": "O to 1 Pt; C to 1 Pt"}, "top": {"eV_against_the_top_on_the_structures_mesh": 0.0, "parting_C2–F4_Å": 1.71, "bonded": "O to 1 Pt; C to 1 Pt; F to 1 Pt"}, "after": {"eV_against_the_top_on_the_structures_mesh": -0.32, "parting_C2–F4_Å": 2.73, "bonded": "O to 1 Pt; C to 1 Pt; F to 1 Pt"}}, "at_the_top": {"bonds_to_the_slab_Å": {"O1–Pt(s)": [2.12], "C2–Pt(s)": [2.04], "F4–Pt(s)": [2.22]}, "own_bonds_Å": {"O1–C2": 1.27, "C2–F3": 1.34, "C2–F4": 1.71}, "bader_charge_e": -0.61, "bader_charges_e": {"O1": -1.01, "C2": 1.55, "F3": -0.61, "F4": -0.53}, "work_function_eV": {"clean": 5.95, "with_it": 6.25}, "d_band_centre_of_the_bonded_atoms_when_clean_eV": -2.18, "largest_move_of_a_slab_atom_Å": 0.14, "wavenumbers_cm-1": "231i 111 132 147 239 297 352 420 558 709 1060 1306", "structure_Å": "O1 0.00 0.00 2.03; C2 0.50 -1.17 1.95; F3 0.32 -1.95 3.02; F4 2.18 -0.93 2.09; Pt(s) -0.06 0.73 0.04; Pt(s) 0.34 -2.09 0.14; Pt(s) 2.70 -0.44 -0.01"}}, "notes": ["In RPBE the reactant lies above the free molecule at this structure, so that method's rates here mean little.", "No barrier was sought between the gas and its adsorbed state."], "run_times": ["a search for a fragment's poses with the learned potential PET-MAD (80 atoms): 515 s on 16 vCPUs (AMD EPYC).", "a search for a step's saddles with the learned potential PET-MAD (80 atoms): 855 s on 16 vCPUs (Intel Xeon).", "rev-vdW-DF2 search for a saddle and its ends in our DFT code, with the learned potential PET-MAD choosing the steps (80 atoms): 501 s on 16 vCPUs (AMD EPYC).", "rev-vdW-DF2 relaxation of a slab in our DFT code (76 atoms): 85 s on 16 vCPUs (Intel Xeon).", "rev-vdW-DF2 single point on a slab in our DFT code, with a search for lower electronic states, 3 runs (76 to 80 atoms): 46 to 482 s each on 16 vCPUs (AMD EPYC, Intel Xeon).", "r²SCAN+rVV10 single point on a slab in our DFT code, with a search for lower electronic states, 2 runs (76 to 80 atoms): 182 to 208 s each on 16 vCPUs (AMD EPYC).", "optB88-vdW single point on a slab in our DFT code, with a search for lower electronic states, 2 runs (76 to 80 atoms): 71 to 79 s each on 16 vCPUs (AMD EPYC).", "RPBE single point on a slab in our DFT code, with a search for lower electronic states, 2 runs (76 to 80 atoms): 73 to 78 s each on 16 vCPUs (AMD EPYC, Intel Xeon).", "searches for saddles and their ends with a learned potential, and not DFT (80 atoms): 13 s on one shared H100.", "rev-vdW-DF2 force constants of an adsorbate by finite differences in our DFT code (80 atoms): 974 s on 16 vCPUs (Intel Xeon)."]}